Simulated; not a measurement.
{"formula": "SrCoRuO5", "space_group": "C2/c", "property": "electronic permittivity and Born charges", "method": {"name": "HSE06 perturbation theory, with the ions held, on the structure from r²SCAN+U (U = 2.3 eV on Co), in its magnetic order", "program": "dft", "known_error": "In our tests of HSE06 on 15 magnetic insulators, beside four in which it gave no value or didn't finish, the electronic permittivity was typically 6% from the measured one, and no crystal's mean error was much over 10%, except in two compounds of Eu, whose values were 20 and 51% too high, but no tested crystal had a moment on a 4d or 5d metal."}, "notes": ["The indices and the reflectance, at normal incidence, hold well below the gap and above the vibrations, and the polarisability is by Clausius and Mossotti's relation. A single permittivity is a mean over directions, and the single index and the reflectance follow from the mean electronic permittivity. The principal indices are listed lowest first, and the birefringence is their spread.", "Tensors have x along a and y in the plane of a and b, and a Born tensor is that of the atom at its site's listed position, with a row for each direction of the field. An element's sites are numbered in the structure's order.", "The structure's stability wasn't tested in HSE06.", "The remaining notes are on the crystal's structure and ground state.", "r²SCAN+U can choose the wrong magnetic order, or give one to a crystal that really has none."], "caution": "Some of these results are doubtful; see the notes after them.", "structure": {"cell": {"a": 6.588, "b": 9.244, "c": 7.278, "beta": 111.84}, "sites": [["Sr", "4e", 0, 0.3326, 0.25], ["Co", "4e", 0, 0.6835, 0.25], ["Ru", "4a", 0, 0, 0], ["O", "4e", 0, 0.0677, 0.25], ["O", "8f", 0.094, 0.1935, 0.598], ["O", "8f", 0.1954, 0.4408, 0.9267]], "relaxed_in": "r²SCAN+U (U = 2.3 eV on Co)", "starting_structure": "a calculated one from the Alexandria database"}, "values": {"electronic_permittivity": 7.03, "refractive_index": 2.65, "principal_refractive_indices": [2.556, 2.679, 2.719], "birefringence": 0.163, "reflectance_below_the_gap": 0.205, "electronic_polarisability_Å3_per_formula_unit": 16.4, "electronic_permittivity_tensor": [[6.63, 0, 0.28], [0, 7.18, 0], [0.28, 0, 7.29]], "born_charges_e": [{"site": "Sr", "mean": 2.57, "tensor": [[2.77, 0, 0.13], [0, 2.76, 0], [0.23, 0, 2.18]]}, {"site": "Co", "mean": 4.21, "tensor": [[4.25, 0, 1.46], [0, 4.89, 0], [0.06, 0, 3.49]]}, {"site": "Ru", "mean": 8.22, "tensor": [[7.76, 0.81, -1.44], [1.65, 6.94, -0.45], [0.24, 1.35, 9.96]]}, {"site": "O1", "mean": -3.38, "tensor": [[-1.95, 0, 2.23], [0, -1.53, 0], [2.17, 0, -6.65]]}, {"site": "O2", "mean": -2.74, "tensor": [[-2.09, 0.57, 0.45], [0.14, -3.93, -1.32], [0.02, -1.37, -2.21]]}, {"site": "O3", "mean": -3.07, "tensor": [[-4.33, -1.64, -1.63], [-1.67, -2.6, -1.02], [-1.37, -0.85, -2.28]]}]}, "ground_state": {"method": "r²SCAN+U", "program": "dft", "energy_above_hull_meV_per_atom": 37, "magnetic_order": "ferrimagnetic"}, "notes_on_the_results": {"notes": ["Where the gap without exact exchange is narrow or closed, as it is here, HSE06's electronic permittivity can be far off.", "The remaining notes are on the crystal's structure and ground state.", "The crystal has moments on Ru, which has no U, and in our tests on such compounds the gap in r²SCAN+U was typically a third of HSE06's.", "The ground state leaves out spin–orbit coupling, which is strong on Ru, and can change or remove the moments, and with them the order and any gap."]}, "run_times": {"this_property": ["HSE06 single point (16 atoms, 45 k-points, spin-polarised): 2.2 min on 16 vCPUs (AMD EPYC).", "HSE06 DFPT permittivity and Born charges with their ground state (16 atoms, 45 k-points, further k-points of its own for the field's response, spin-polarised): 6.0 min on 32 vCPUs (AMD EPYC).", "Together these used 3.8 vCPU-hours."]}}